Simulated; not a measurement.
{"formula": "OsBr3Cl", "space_group": "Cc", "property": "magnetic ground state among collinear orders", "method": {"name": "r²SCAN+rVV10", "program": "dft", "known_error": "On insulators without a U in our tests, it told rightly whether a magnet has a net moment or is an antiferromagnet in 124 of 135, missed measured ordered moments by 0.4 μB on average, and gave an order to 9 of 22 that really have none. Its competing phases and elements may have used any of our builds. Put on one zero, their energies agreed within 0.13 meV per atom in nine of ten, but about one magnetic run in fifty ended in another state."}, "notes": ["The moments are spins alone, and a site's is that within a sphere whose radius is about 0.4 of its atom's shortest bond. That holds only a third to three quarters of a 4d or 5d ion's spin.", "A label such as Br1 counts that element's sites, in the structure's order.", "The values with spin–orbit coupling rest on a further run, with no atom moved and the spins started along c. All the others leave it out.", "Without a U, the gap in r²SCAN+rVV10 of a compound with moments on an open d shell can be several times too narrow.", "The magnetic orders were compared without spin–orbit coupling, which is strong on Os, and can change which is lowest."], "caution": "Some of these results are doubtful; see the notes after them.", "structure": {"cell": {"a": 7.191, "b": 14.333, "c": 6.245, "beta": 123.47}, "sites": [["Os", "4a", 0, 0.068, 0], ["Br", "4a", 0.2345, 0.0621, 0.478], ["Br", "4a", 0.2506, 0.1815, 1.0008], ["Br", "4a", 0.2717, 0.4365, 0.0167], ["Cl", "4a", 0.2692, 0.3257, 0.495]], "relaxed_in": "r²SCAN+rVV10", "starting_structure": "a calculated one from the Alexandria database"}, "values": {"magnetic_order": "antiferromagnetic", "kind_of_order_is_decided_in_this_method": true, "net_moment_μB_per_formula_unit": 0.0, "site_moments_μB": {"Os": [1.03, -1.03], "Br1": [0.05, -0.05], "Br2": [0.1, -0.1], "Br3": [0.03, -0.03], "Cl": [0.17, -0.17]}, "with_spin_orbit": {"sizes_of_spin_moments_μB": {"Os": 0.93, "Cl": 0.15}}, "without_it_on_the_same_k_points": {"sizes_of_spin_moments_μB": {"Os": 1.03, "Cl": 0.17}}, "list_of_orders": [{"order": "the ground state's order (spins opposed in none of the Os–Os pairs at 3.68 Å and half at 6.12 Å)", "energy_meV_per_magnetic_atom": -6.7}, {"order": "spins opposed in none of the Os–Os pairs at 3.68 Å and all at 6.12 Å", "energy_meV_per_magnetic_atom": -0.9}, {"order": "parallel spins", "energy_meV_per_magnetic_atom": 0}, {"order": "spins opposed in all of the Os–Os pairs at 3.68 Å and half at 6.12 Å", "energy_meV_per_magnetic_atom": 3.0}]}, "ground_state": {"method": "r²SCAN+rVV10", "program": "dft", "energy_above_hull_meV_per_atom": 45}, "notes_on_the_results": {"notes": ["By their coarse meshes of k-points, the list's energies can be several meV off.", "Spins are parallel out to 3.68 Å, and opposed in half of the Os–Os pairs at 6.12 Å and in none at 6.25 Å.", "This is the lowest state found from 15 collinear starts. The list's distances and energies, per Os, are from rougher runs with fewer k-points, on the structure relaxed from parallel spins. With the two compared states relaxed and with the full k-points, this state lies 7.2 meV per Os below parallel spins. The list leaves out further states, from +3.8 up.", "In its magnetic order, a distortion shifts atoms by up to 0.01 Å, which is averaged out in the structure that is given.", "By the formula's charges, its Os has four 5d electrons, and in an octahedron spin–orbit coupling usually leaves such an ion with no moment (J = 0). So the real crystal may well have no moments on Os, and no order of them. In our tests K₂OsBr₆ and Ba₂YIrO₆ kept their moments even with the coupling, though both are really non-magnetic (Warzanowski et al., doi:10.1103/PhysRevB.108.125120, 2023; and Hammerath et al., arXiv:1707.06027, 2017)."]}}